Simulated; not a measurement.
{"formula": "Ti6VSb", "space_group": "Amm2", "property": "Bader charges", "method": {"name": "r²SCAN, with Bader's analysis of the density", "program": "our DFT code", "known_error": "In our tests on over 100 crystals, our DFT code's and VASP's mean charges of an element differed by 0.01 e in the median, and by about 0.3 e at most, in perchlorates, where our DFT code's match a calculation with all the electrons."}, "notes": ["Sites are numbered by element in the order of the structure's list, and are given only where an element's atoms differ by 0.05 e or more.", "A Bader charge is not an oxidation state: in a salt it's usually smaller, and in an alloy it also counts how the atoms share the space.", "Our own script averages the atoms' charges, and gives any maximum of the density on a bond between two like atoms of a non-metal or metalloid to those atoms.", "Electrons between the atoms, as in an electride, count as an atom's unless the density has a maximum there.", "The values leave out spin–orbit coupling.", "The remaining notes are on the crystal's structure and ground state.", "r²SCAN can give a metal moments that are too large, or that the real one lacks, and can choose the wrong order."], "structure": {"cell": {"a": 4.666, "b": 6.264, "c": 9.597}, "sites": [["Ti", "2a", 0, 0, 0], ["Ti", "2b", 0.5, 0, 0.2636], ["Ti", "4d", 0, 0.2503, 0.2399], ["Ti", "4e", 0.5, 0.2251, 0.5259], ["V", "2a", 0, 0, 0.4722], ["Sb", "2b", 0.5, 0, 0.7906]], "relaxed_in": "r²SCAN", "starting_structure": "a calculated one from the Alexandria database"}, "values": {"mean_charges_e": {"Ti": 0.46, "V": -0.96, "Sb": -1.8}, "charges_of_unlike_sites_e": {"Ti1": 0.48, "Ti2": 0.47, "Ti3": 0.48, "Ti4": 0.43}, "mean_basin_volumes_Å3": {"Ti": 15.0, "V": 21.2, "Sb": 28.9}}, "ground_state": {"method": "r²SCAN", "program": "our DFT code", "energy_above_hull_meV_per_atom": 53, "magnetic_order": "antiferromagnetic"}, "notes_on_the_results": {"notes": ["The remaining notes are on the crystal's structure and ground state.", "Against the structure on which the magnetic orders were first compared, the lowest one's relaxation shifts atoms by up to 0.08 Å."]}, "run_times": {"this_property": ["Our DFT code, r²SCAN single point with Bader charges (16 atoms, 336 k-points, spin-polarised): 69 s on 16 vCPUs (AMD EPYC)."]}}